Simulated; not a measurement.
{"material": "Nb₃Pt on Si(110)", "family": "metallic compounds on silicon and germanium", "design": {"semiconductor": "Si", "face": "(110)", "contact": "Nb3Pt"}, "name": "Nb₃Pt on Si(110)", "semiconductor": "Si", "semiconductor_face": "(110)", "contact": "Nb3Pt", "contact_structure": "relaxed from COD 1538015", "contact_space_group": "Pm-3n", "spin": "none, so any magnetic order is left out", "terminating_element": null, "segregated_element": null, "method": "Periodic cells of alternating semiconductor and contact, each with two interfaces and its own orientation of the contact, which takes the strain. The learned potential PET-MAD chose each cell's endings and arrangement. Our DFT code then relaxed all but the semiconductor's middle in r²SCAN (PAW, 480 eV). A barrier joins r²SCAN's Fermi level to the bulk's HSE06 band edges through the electrostatic potential in that middle, with spin–orbit coupling in the valence edge. It and the interface energy are means of the cell's two interfaces. The interface energy is against the bulk semiconductor and the strained contact, whose strain energy is the learned potential's, at the chemical potentials given, which are in the middle of any range that is left free, and against the pure element for any added atoms. That with no reservoir has each cell at the potentials that favour it least, of those that the two crystals allow. A relaxation has settled once its forces are under 0.12 eV/Å and the next step promises under 0.03 eV, or once they are under 0.35 eV/Å and two steps have gained under 0.03 eV.", "check_against_measurements": {"summary": "This method failed its comparison with measurements on such contacts. Against published barriers of 12 compound contacts on Si and Ge, half of them sputtered nitrides and most with one reading, it was 0.30 eV off (root mean square). The difference between two contacts was 0.36 eV off, which is worse than the 0.26 eV of predicting none, and had the right sign in only 7 of 18 pairs that differ by 0.2 eV or more. Three of the nitrides, including the worst miss, had an amorphous layer at the interface, which the calculation lacks, but it fails without them too. SiGe and interface energies are unchecked. So these values are this method's, and aren't known to be a real contact's.", "properties": {}}, "notes": ["every interface is clean and at 0 K; the search lets the outer 3 to 4 Å of each crystal mix, which for a reactive metal can take up most or all of the contact, as that may be only 11 Å thick", "the search is short and can miss the lowest arrangement, and the barriers have no image lowering or band bending", "the k-mesh is shifted to leave out the zone's centre, so states at a band's very edge aren't sampled; a negative barrier means that the Fermi level lies in the band, and its size is rough", "VASP supplied the band edges' small steps from the k-mesh to the true extrema, and the spin–orbit shift"], "caution": "Some of these results are doubtful; see the notes after them.", "electron_barrier_eV": 0.52, "hole_barrier_eV": 0.6, "hse06_band_gap_eV": 1.12, "interface_energy_J_per_m2": 0.32, "interface_energy_with_no_reservoir_J_per_m2": 0.45, "values_are": "means over the cells", "cells_without_a_result": 0, "barrier_standard_error_eV": 0.08, "barrier_standard_error_is": "from the 0.14 eV by which such a contact's cells usually scatter", "chemical_potentials_against_the_elements_eV": {"Si": 0.0, "Nb": -0.3, "Pt": -0.91}, "cells": [{"contact_face": "(210)", "contact_strains_percent": [5.2, -0.2], "area_angstrom2": 62.8, "formula": "Nb36Pt12Si75", "electron_barrier_eV": 0.48, "hole_barrier_eV": 0.64, "interface_energy_J_per_m2": 0.26, "rough_electron_barriers_at_the_semiconductors_upper_and_lower_faces_from_the_field_in_its_middle_eV": [0.36, 0.59], "depth_of_the_deepest_atom_whose_bonding_differs_from_the_bulks_angstrom": 3.9, "k_mesh": [6, 2, 1], "largest_force_eV_per_angstrom": 0.114, "relaxation_settled": true, "thickest_mixed_layer_angstrom": 2.7, "contact_atoms": 48, "contact_atoms_over_3.6_angstrom_from_the_semiconductors": 22, "structure_from_the_learned_potential": {"lattice_angstrom": [[0.0, 5.44, 0.0], [-11.539, 0.0, 0.0], [-3.6, -1.634, 36.168]], "species": ["Nb", "Nb", "Nb", "Pt", "Nb", "Nb", "Nb", "Pt", "Si", "Nb", "Si", "Pt", "Si", "Nb", "Nb", "Si", "Si", "Nb", "Pt", "Si", "Nb", "Si", "Si", "Si", "Si", "Si", "Si", "Si", "Si", "Si", "Si", "Si", "Si", "Si", "Si", "Si", "Si", "Si", "Si", "Si", "Si", "Si", "Si", "Si", "Si", "Si", "Si", "Si", "Si", "Si", "Si", "Si", "Si", "Si", "Si", "Si", "Si", "Si", "Si", "Si", "Si", "Si", "Si", "Si", "Si", "Si", "Si", "Si", "Si", "Si", "Si", "Si", "Si", "Si", "Si", "Si", "Si", "Si", "Si", "Si", "Si", "Si", "Si", "Si", "Nb", "Nb", "Si", "Si", "Si", "Si", "Si", "Nb", "Nb", "Nb", "Pt", "Nb", "Si", "Nb", "Pt", "Nb", "Nb", "Pt", "Nb", "Nb", "Nb", "Nb", "Pt", "Nb", "Nb", "Nb", "Pt", "Nb", "Nb", "Nb", "Pt", "Nb", "Nb", "Nb", "Pt", "Nb", "Nb", "Nb", "Pt"], "cartesian_positions_angstrom": [[-1.402, 5.069, -15.646], [-6.119, 3.933, -15.228], [-6.055, 1.198, -15.239], [-0.139, 2.177, -15.151], [-8.922, 2.417, -15.021], [-3.144, 2.405, -14.869], [-10.596, 5.042, -14.495], [-3.728, 5.226, -14.002], [-1.155, 3.538, -13.515], [-8.243, 5.064, -13.183], [-4.936, 3.147, -13.126], [-7.217, 2.319, -12.957], [-5.776, 0.227, -12.8], [-1.316, 0.824, -12.756], [-10.129, 2.253, -12.511], [-10.599, 5.024, -11.864], [-3.179, 4.403, -11.599], [-3.757, 1.574, -11.537], [-1.005, 3.479, -11.186], [-8.247, 3.323, -11.034], [-5.776, 4.13, -10.778], [-9.701, 1.409, -9.929], [-1.73, 1.602, -9.774], [-5.81, 1.501, -9.757], [-0.167, 5.279, -9.655], [-7.799, 5.438, -9.658], [-3.834, 0.118, -9.42], [-9.628, 2.678, -7.824], [-5.786, 2.744, -7.721], [-1.87, 2.707, -7.68], [-7.729, 4.107, -7.699], [-11.514, 4.071, -7.657], [-3.796, 4.06, -7.638], [-1.914, 1.348, -5.764], [-9.608, 1.391, -5.815], [-5.777, 1.37, -5.783], [0.027, 0.012, -5.759], [-7.704, 0.009, -5.767], [-3.85, 0.015, -5.747], [0.0, 4.08, -3.846], [-7.693, 4.08, -3.846], [-3.846, 4.08, -3.846], [-9.616, 2.72, -3.846], [-5.77, 2.72, -3.846], [-1.923, 2.72, -3.846], [-9.616, 1.36, -1.923], [-5.77, 1.36, -1.923], [-1.923, 1.36, -1.923], [-7.693, 0.0, -1.923], [-3.846, 0.0, -1.923], [0.0, 0.0, -1.923], [-7.693, 4.08, 0.0], [-3.846, 4.08, 0.0], [0.0, 4.08, 0.0], [-5.77, 2.72, 0.0], [-1.923, 2.72, 0.0], [-9.616, 2.72, 0.0], [-5.77, 1.36, 1.923], [-1.923, 1.36, 1.923], [-9.616, 1.36, 1.923], [-3.846, 0.0, 1.923], [0.0, 0.0, 1.923], [-7.693, 0.0, 1.923], [-3.846, 4.08, 3.846], [0.0, 4.08, 3.846], [-7.693, 4.08, 3.846], [-1.923, 2.72, 3.846], [-9.616, 2.72, 3.846], [-5.77, 2.72, 3.846], [-1.89, 1.359, 5.721], [-9.618, 1.377, 5.816], [-5.771, 1.318, 5.773], [0.01, -0.0, 5.795], [-7.709, -0.012, 5.762], [-3.831, -0.009, 5.766], [-1.879, 2.737, 7.609], [-3.875, 3.973, 7.618], [-7.757, 4.014, 7.649], [-5.817, 2.651, 7.706], [-9.694, 2.511, 7.93], [-0.3, 4.66, 8.027], [-1.798, 0.787, 9.002], [-3.829, 5.28, 9.56], [-6.904, 5.067, 9.578], [-9.495, 4.781, 9.594], [-0.15, 2.593, 9.668], [-5.632, 1.53, 9.81], [-9.184, 2.05, 10.205], [-0.299, 4.925, 10.704], [-3.012, 3.338, 10.859], [-7.266, 3.411, 11.205], [-2.213, 0.912, 11.701], [-5.056, 4.902, 11.846], [-7.724, 0.747, 11.819], [-10.638, 1.003, 12.028], [-5.009, 2.192, 12.176], [-0.756, 3.03, 12.131], [-9.737, 3.668, 12.354], [-2.773, 3.688, 13.275], [-7.346, 3.56, 13.748], [-0.337, 4.855, 14.174], [-6.152, 0.756, 14.289], [-3.263, 0.828, 14.255], [-9.007, 0.807, 14.245], [-0.362, 2.098, 14.421], [-5.049, 3.552, 14.88], [-9.627, 3.522, 15.346], [-2.7, 3.478, 16.022], [-10.164, 0.782, 16.502], [-7.33, 4.889, 16.571], [-1.558, 0.715, 16.517], [-7.305, 2.164, 16.52], [-4.448, 0.787, 16.573], [-0.405, 3.545, 17.128], [-5.02, 3.489, 17.707], [-9.604, 3.555, 18.19], [-5.616, 0.769, 18.853], [-2.703, 4.827, 18.802], [-8.425, 0.878, 18.808], [-2.684, 2.11, 18.82], [-11.409, 0.809, 18.821], [-7.34, 3.531, 19.391], [-0.432, 3.57, 19.978]]}, "structure_relaxed_in_r2scan": {"lattice_angstrom": [[0.0, 5.44, 0.0], [-11.539, 0.0, 0.0], [-3.559, -1.603, 36.207]], "species": ["Nb", "Nb", "Nb", "Pt", "Nb", "Nb", "Nb", "Pt", "Si", "Nb", "Si", "Pt", "Si", "Nb", "Nb", "Si", "Si", "Nb", "Pt", "Si", "Nb", "Si", "Si", "Si", "Si", "Si", "Si", "Si", "Si", "Si", "Si", "Si", "Si", "Si", "Si", "Si", "Si", "Si", "Si", "Si", "Si", "Si", "Si", "Si", "Si", "Si", "Si", "Si", "Si", "Si", "Si", "Si", "Si", "Si", "Si", "Si", "Si", "Si", "Si", "Si", "Si", "Si", "Si", "Si", "Si", "Si", "Si", "Si", "Si", "Si", "Si", "Si", "Si", "Si", "Si", "Si", "Si", "Si", "Si", "Si", "Si", "Si", "Si", "Si", "Nb", "Nb", "Si", "Si", "Si", "Si", "Si", "Nb", "Nb", "Nb", "Pt", "Nb", "Si", "Nb", "Pt", "Nb", "Nb", "Pt", "Nb", "Nb", "Nb", "Nb", "Pt", "Nb", "Nb", "Nb", "Pt", "Nb", "Nb", "Nb", "Pt", "Nb", "Nb", "Nb", "Pt", "Nb", "Nb", "Nb", "Pt"], "cartesian_positions_angstrom": [[-1.458, 5.034, -15.643], [-6.143, 3.866, -15.261], [-6.075, 1.135, -15.257], [-0.195, 2.202, -15.192], [-8.984, 2.349, -15.034], [-3.225, 2.412, -14.863], [-10.644, 5.044, -14.526], [-3.794, 5.259, -13.997], [-1.212, 3.458, -13.485], [-8.249, 5.064, -13.15], [-4.967, 3.239, -13.071], [-7.254, 2.354, -13.039], [-5.796, 0.329, -12.72], [-1.301, 0.758, -12.795], [-10.136, 2.145, -12.541], [-10.565, 4.974, -11.89], [-3.15, 4.445, -11.588], [-3.683, 1.665, -11.563], [-0.954, 3.509, -11.168], [-8.268, 3.254, -11.048], [-5.873, 4.12, -10.768], [-9.704, 1.374, -9.902], [-1.688, 1.641, -9.767], [-5.792, 1.517, -9.794], [-0.146, 5.293, -9.644], [-7.775, 5.481, -9.612], [-3.799, 0.13, -9.485], [-9.615, 2.684, -7.82], [-5.768, 2.703, -7.713], [-1.874, 2.717, -7.676], [-7.695, 4.099, -7.7], [-11.511, 4.076, -7.642], [-3.812, 4.068, -7.681], [-1.917, 1.352, -5.766], [-9.6, 1.391, -5.814], [-5.769, 1.355, -5.769], [0.03, 0.018, -5.754], [-7.7, 0.002, -5.761], [-3.843, 0.003, -5.762], [0.0, 4.08, -3.846], [-7.693, 4.08, -3.846], [-3.846, 4.08, -3.846], [-9.616, 2.72, -3.846], [-5.77, 2.72, -3.846], [-1.923, 2.72, -3.846], [-9.616, 1.36, -1.923], [-5.77, 1.36, -1.923], [-1.923, 1.36, -1.923], [-7.693, 0.0, -1.923], [-3.846, 0.0, -1.923], [0.0, 0.0, -1.923], [-7.693, 4.08, 0.0], [-3.846, 4.08, 0.0], [0.0, 4.08, 0.0], [-5.77, 2.72, 0.0], [-1.923, 2.72, 0.0], [-9.616, 2.72, 0.0], [-5.77, 1.36, 1.923], [-1.923, 1.36, 1.923], [-9.616, 1.36, 1.923], [-3.846, 0.0, 1.923], [0.0, 0.0, 1.923], [-7.693, 0.0, 1.923], [-3.846, 4.08, 3.846], [0.0, 4.08, 3.846], [-7.693, 4.08, 3.846], [-1.923, 2.72, 3.846], [-9.616, 2.72, 3.846], [-5.77, 2.72, 3.846], [-1.893, 1.361, 5.729], [-9.622, 1.396, 5.827], [-5.777, 1.323, 5.763], [0.011, 0.006, 5.778], [-7.723, 0.003, 5.756], [-3.834, -0.001, 5.757], [-1.889, 2.768, 7.6], [-3.892, 3.988, 7.61], [-7.789, 4.054, 7.648], [-5.848, 2.673, 7.686], [-9.7, 2.478, 7.982], [-0.308, 4.65, 7.983], [-1.762, 0.788, 8.979], [-3.856, 5.331, 9.519], [-6.918, 5.053, 9.595], [-9.52, 4.709, 9.63], [-0.225, 2.67, 9.707], [-5.672, 1.534, 9.774], [-9.194, 2.035, 10.225], [-0.329, 4.901, 10.843], [-2.896, 3.387, 10.811], [-7.341, 3.413, 11.204], [-2.264, 0.892, 11.675], [-5.033, 4.885, 11.82], [-7.708, 0.733, 11.854], [-10.617, 1.045, 12.011], [-4.996, 2.187, 12.124], [-0.708, 2.946, 12.187], [-9.742, 3.722, 12.397], [-2.75, 3.625, 13.258], [-7.302, 3.581, 13.736], [-0.324, 4.816, 14.176], [-6.115, 0.751, 14.312], [-3.223, 0.798, 14.256], [-9.012, 0.824, 14.265], [-0.357, 2.074, 14.488], [-5.011, 3.565, 14.861], [-9.606, 3.526, 15.4], [-2.693, 3.458, 16.036], [-10.158, 0.762, 16.522], [-7.292, 4.877, 16.574], [-1.544, 0.642, 16.572], [-7.297, 2.152, 16.499], [-4.409, 0.81, 16.581], [-0.378, 3.523, 17.148], [-5.029, 3.488, 17.713], [-9.601, 3.563, 18.252], [-5.604, 0.796, 18.876], [-2.721, 4.802, 18.819], [-8.387, 0.868, 18.809], [-2.692, 2.084, 18.806], [-11.376, 0.781, 18.869], [-7.32, 3.525, 19.414], [-0.448, 3.519, 20.023]]}}, {"contact_face": "(100)", "contact_strains_percent": [5.2, -0.8], "area_angstrom2": 83.7, "formula": "Nb48Pt17Si104", "electron_barrier_eV": 0.54, "hole_barrier_eV": 0.58, "interface_energy_J_per_m2": 0.32, "rough_electron_barriers_at_the_semiconductors_upper_and_lower_faces_from_the_field_in_its_middle_eV": [0.61, 0.47], "k_mesh": [6, 2, 1], "largest_force_eV_per_angstrom": 0.104, "relaxation_settled": true, "thickest_mixed_layer_angstrom": 1.0, "contact_atoms": 65, "contact_atoms_over_3.6_angstrom_from_the_semiconductors": 38, "structure_from_the_learned_potential": {"lattice_angstrom": [[0.0, 5.44, 0.0], [-15.386, 0.0, 0.0], [7.083, -2.686, 37.743]], "species": ["Nb", "Nb", "Nb", "Nb", "Nb", "Nb", "Pt", "Pt", "Pt", "Nb", "Nb", "Nb", "Nb", "Nb", "Nb", "Si", "Si", "Si", "Si", "Si", "Si", "Si", "Si", "Nb", "Si", "Si", "Si", "Si", "Si", "Si", "Si", "Si", "Si", "Si", "Si", "Si", "Si", "Si", "Si", "Si", "Si", "Si", "Si", "Si", "Si", "Si", "Si", "Si", "Si", "Si", "Si", "Si", "Si", "Si", "Si", "Si", "Si", "Si", "Si", "Si", "Si", "Si", "Si", "Si", "Si", "Si", "Si", "Si", "Si", "Si", "Si", "Si", "Si", "Si", "Si", "Si", "Si", "Si", "Si", "Si", "Si", "Si", "Si", "Si", "Si", "Si", "Si", "Si", "Si", "Si", "Si", "Si", "Si", "Si", "Si", "Si", "Si", "Si", "Si", "Si", "Si", "Si", "Si", "Si", "Si", "Si", "Si", "Si", "Si", "Si", "Si", "Si", "Si", "Si", "Si", "Pt", "Si", "Pt", "Si", "Si", "Si", "Nb", "Nb", "Si", "Nb", "Nb", "Pt", "Nb", "Pt", "Nb", "Nb", "Nb", "Pt", "Nb", "Nb", "Nb", "Nb", "Nb", "Nb", "Nb", "Nb", "Nb", "Pt", "Pt", "Pt", "Nb", "Nb", "Nb", "Pt", "Pt", "Pt", "Nb", "Nb", "Nb", "Nb", "Nb", "Nb", "Nb", "Nb", "Nb", "Nb", "Nb", "Nb", "Nb", "Nb", "Nb", "Pt", "Pt", "Pt"], "cartesian_positions_angstrom": [[-5.724, 2.182, -14.974], [-10.847, 2.111, -14.987], [-0.591, 2.089, -14.968], [-3.171, 3.479, -13.916], [-13.394, 3.45, -13.939], [-8.309, 3.491, -13.848], [-10.829, 4.865, -13.86], [-0.544, 4.808, -13.852], [-5.71, 4.962, -13.794], [-3.13, 0.769, -13.698], [-8.288, 0.788, -13.672], [-13.426, 0.752, -13.682], [-10.849, 2.109, -12.354], [-0.688, 2.107, -12.348], [-5.684, 2.265, -12.273], [-1.905, 4.612, -11.844], [-12.094, 4.577, -11.815], [-7.021, 4.581, -11.753], [-4.398, 4.602, -11.717], [-14.706, 4.534, -11.728], [-8.251, 2.336, -11.53], [-3.182, 2.302, -11.542], [-13.456, 2.278, -11.56], [-9.556, 4.847, -11.304], [-9.646, 1.57, -9.746], [-5.78, 1.476, -9.732], [-1.924, 1.36, -9.708], [-15.275, 0.087, -9.651], [-11.543, 5.419, -9.592], [-3.899, 5.453, -9.562], [-7.647, 0.027, -9.548], [-13.372, 1.424, -9.416], [-5.772, 2.716, -7.728], [-1.912, 2.713, -7.749], [-0.018, 4.109, -7.737], [-9.606, 2.717, -7.683], [-3.844, 4.044, -7.698], [-7.685, 4.063, -7.668], [-11.508, 4.092, -7.645], [-13.453, 2.814, -7.592], [-13.47, 1.358, -5.746], [-9.603, 1.35, -5.763], [-5.761, 1.361, -5.789], [-1.922, 1.373, -5.792], [-11.531, 0.023, -5.748], [-7.682, -0.002, -5.761], [-3.839, -0.007, -5.783], [-0.014, 0.005, -5.783], [-11.539, 4.08, -3.846], [-7.693, 4.08, -3.846], [-3.846, 4.08, -3.846], [0.0, 4.08, -3.846], [-9.616, 2.72, -3.846], [-5.77, 2.72, -3.846], [-1.923, 2.72, -3.846], [-13.462, 2.72, -3.846], [-9.616, 1.36, -1.923], [-5.77, 1.36, -1.923], [-1.923, 1.36, -1.923], [-13.462, 1.36, -1.923], [-7.693, 0.0, -1.923], [-3.846, 0.0, -1.923], [0.0, 0.0, -1.923], [-11.539, 0.0, -1.923], [-7.693, 4.08, 0.0], [-3.846, 4.08, 0.0], [0.0, 4.08, 0.0], [-11.539, 4.08, 0.0], [-5.77, 2.72, 0.0], [-1.923, 2.72, 0.0], [-13.462, 2.72, 0.0], [-9.616, 2.72, 0.0], [-5.77, 1.36, 1.923], [-1.923, 1.36, 1.923], [-13.462, 1.36, 1.923], [-9.616, 1.36, 1.923], [-3.846, 0.0, 1.923], [0.0, 0.0, 1.923], [-11.539, 0.0, 1.923], [-7.693, 0.0, 1.923], [-3.846, 4.08, 3.846], [0.0, 4.08, 3.846], [-11.539, 4.08, 3.846], [-7.693, 4.08, 3.846], [-1.923, 2.72, 3.846], [-13.462, 2.72, 3.846], [-9.616, 2.72, 3.846], [-5.77, 2.72, 3.846], [-1.934, 1.367, 5.779], [-13.476, 1.347, 5.762], [-9.604, 1.345, 5.76], [-5.77, 1.367, 5.774], [-0.013, 0.001, 5.773], [-11.542, -0.004, 5.749], [-7.682, 0.002, 5.769], [-3.856, -0.005, 5.798], [-11.542, 3.986, 7.597], [-1.943, 2.764, 7.681], [-9.577, 2.725, 7.663], [-13.506, 2.699, 7.687], [-5.792, 2.724, 7.704], [-0.008, 4.091, 7.712], [-7.686, 4.108, 7.712], [-3.873, 4.078, 7.746], [-11.482, 0.019, 9.363], [-1.959, 1.368, 9.55], [-9.615, 1.392, 9.584], [-13.371, 1.362, 9.628], [0.006, 0.035, 9.629], [-5.724, 1.328, 9.602], [-7.748, 5.353, 9.736], [-3.828, 5.35, 9.728], [-11.697, 4.611, 11.491], [-1.121, 4.523, 11.526], [-5.928, 4.767, 11.46], [-12.808, 2.447, 11.634], [-10.19, 2.425, 11.654], [-8.104, 3.941, 11.727], [-2.363, 2.224, 11.715], [-5.317, 2.353, 11.706], [-15.164, 2.329, 11.991], [-14.13, 5.181, 12.337], [-3.585, 4.547, 12.308], [-9.487, 0.082, 12.606], [-1.147, 0.695, 13.7], [-11.609, 0.834, 13.73], [-3.78, 1.924, 13.694], [-6.357, 0.663, 13.702], [-8.877, 2.127, 13.767], [-11.46, 3.592, 13.904], [-6.318, 3.384, 13.883], [-1.24, 3.437, 13.952], [-14.015, 2.187, 14.097], [-14.03, 4.882, 15.059], [-3.776, 4.73, 14.968], [-8.905, 4.83, 14.992], [-5.045, 2.054, 16.264], [-15.326, 2.113, 16.444], [-10.18, 2.112, 16.266], [-2.482, 2.07, 16.298], [-12.713, 2.164, 16.456], [-7.614, 2.058, 16.299], [-1.206, 4.896, 16.352], [-11.47, 4.931, 16.374], [-6.326, 4.83, 16.313], [-3.764, 4.795, 17.556], [-14.034, 4.85, 17.645], [-8.9, 4.817, 17.584], [-3.773, 2.112, 18.834], [-14.035, 2.129, 18.957], [-8.9, 2.115, 18.836], [-1.238, 0.771, 18.935], [-11.437, 0.78, 18.937], [-6.321, 0.742, 18.872], [-1.231, 3.493, 18.874], [-11.444, 3.5, 18.868], [-6.328, 3.465, 18.807], [-3.78, 4.858, 20.157], [-14.026, 4.883, 20.21], [-8.887, 4.856, 20.151], [-5.06, 2.135, 21.37], [-15.319, 2.154, 21.451], [-10.173, 2.143, 21.419], [-2.482, 2.157, 21.432], [-12.729, 2.16, 21.431], [-7.601, 2.137, 21.357], [-1.203, 4.811, 21.433], [-11.455, 4.787, 21.428], [-6.331, 4.761, 21.401]]}, "structure_relaxed_in_r2scan": {"lattice_angstrom": [[0.0, 5.44, 0.0], [-15.386, 0.0, 0.0], [7.091, -2.687, 37.78]], "species": ["Nb", "Nb", "Nb", "Nb", "Nb", "Nb", "Pt", "Pt", "Pt", "Nb", "Nb", "Nb", "Nb", "Nb", "Nb", "Si", "Si", "Si", "Si", "Si", "Si", "Si", "Si", "Nb", "Si", "Si", "Si", "Si", "Si", "Si", "Si", "Si", "Si", "Si", "Si", "Si", "Si", "Si", "Si", "Si", "Si", "Si", "Si", "Si", "Si", "Si", "Si", "Si", "Si", "Si", "Si", "Si", "Si", "Si", "Si", "Si", "Si", "Si", "Si", "Si", "Si", "Si", "Si", "Si", "Si", "Si", "Si", "Si", "Si", "Si", "Si", "Si", "Si", "Si", "Si", "Si", "Si", "Si", "Si", "Si", "Si", "Si", "Si", "Si", "Si", "Si", "Si", "Si", "Si", "Si", "Si", "Si", "Si", "Si", "Si", "Si", "Si", "Si", "Si", "Si", "Si", "Si", "Si", "Si", "Si", "Si", "Si", "Si", "Si", "Si", "Si", "Si", "Si", "Si", "Si", "Pt", "Si", "Pt", "Si", "Si", "Si", "Nb", "Nb", "Si", "Nb", "Nb", "Pt", "Nb", "Pt", "Nb", "Nb", "Nb", "Pt", "Nb", "Nb", "Nb", "Nb", "Nb", "Nb", "Nb", "Nb", "Nb", "Pt", "Pt", "Pt", "Nb", "Nb", "Nb", "Pt", "Pt", "Pt", "Nb", "Nb", "Nb", "Nb", "Nb", "Nb", "Nb", "Nb", "Nb", "Nb", "Nb", "Nb", "Nb", "Nb", "Nb", "Pt", "Pt", "Pt"], "cartesian_positions_angstrom": [[-5.744, 2.153, -15.006], [-10.846, 2.108, -15.017], [-0.603, 2.085, -15.01], [-3.202, 3.487, -13.915], [-13.434, 3.462, -13.959], [-8.278, 3.51, -13.861], [-10.869, 4.855, -13.898], [-0.564, 4.853, -13.889], [-5.729, 5.006, -13.779], [-3.162, 0.77, -13.699], [-8.304, 0.776, -13.651], [-13.419, 0.748, -13.679], [-10.881, 2.125, -12.414], [-0.627, 2.116, -12.415], [-5.662, 2.27, -12.268], [-1.891, 4.565, -11.865], [-12.1, 4.568, -11.799], [-6.999, 4.543, -11.719], [-4.382, 4.59, -11.708], [-14.718, 4.574, -11.738], [-8.281, 2.369, -11.544], [-3.136, 2.289, -11.533], [-13.427, 2.316, -11.565], [-9.544, 4.953, -11.375], [-9.582, 1.533, -9.747], [-5.758, 1.469, -9.714], [-1.939, 1.352, -9.67], [-15.289, 0.073, -9.648], [-11.552, 5.409, -9.606], [-3.898, 5.441, -9.56], [-7.603, 0.015, -9.541], [-13.375, 1.424, -9.426], [-5.77, 2.716, -7.72], [-1.919, 2.713, -7.728], [-0.022, 4.107, -7.727], [-9.608, 2.704, -7.69], [-3.844, 4.051, -7.687], [-7.688, 4.061, -7.669], [-11.51, 4.087, -7.659], [-13.457, 2.807, -7.593], [-13.471, 1.356, -5.752], [-9.606, 1.348, -5.763], [-5.764, 1.358, -5.788], [-1.922, 1.371, -5.785], [-11.53, 0.015, -5.753], [-7.687, -0.004, -5.761], [-3.84, -0.002, -5.778], [-0.014, 0.004, -5.781], [-11.539, 4.08, -3.846], [-7.693, 4.08, -3.846], [-3.846, 4.08, -3.846], [0.0, 4.08, -3.846], [-9.616, 2.72, -3.846], [-5.77, 2.72, -3.846], [-1.923, 2.72, -3.846], [-13.462, 2.72, -3.846], [-9.616, 1.36, -1.923], [-5.77, 1.36, -1.923], [-1.923, 1.36, -1.923], [-13.462, 1.36, -1.923], [-7.693, 0.0, -1.923], [-3.846, 0.0, -1.923], [0.0, 0.0, -1.923], [-11.539, 0.0, -1.923], [-7.693, 4.08, 0.0], [-3.846, 4.08, 0.0], [0.0, 4.08, 0.0], [-11.539, 4.08, 0.0], [-5.77, 2.72, 0.0], [-1.923, 2.72, 0.0], [-13.462, 2.72, 0.0], [-9.616, 2.72, 0.0], [-5.77, 1.36, 1.923], [-1.923, 1.36, 1.923], [-13.462, 1.36, 1.923], [-9.616, 1.36, 1.923], [-3.846, 0.0, 1.923], [0.0, 0.0, 1.923], [-11.539, 0.0, 1.923], [-7.693, 0.0, 1.923], [-3.846, 4.08, 3.846], [0.0, 4.08, 3.846], [-11.539, 4.08, 3.846], [-7.693, 4.08, 3.846], [-1.923, 2.72, 3.846], [-13.462, 2.72, 3.846], [-9.616, 2.72, 3.846], [-5.77, 2.72, 3.846], [-1.929, 1.355, 5.77], [-13.476, 1.349, 5.765], [-9.601, 1.343, 5.765], [-5.772, 1.371, 5.775], [-0.005, -0.005, 5.77], [-11.544, -0.003, 5.755], [-7.678, 0.002, 5.765], [-3.859, -0.002, 5.794], [-11.541, 3.981, 7.599], [-1.939, 2.753, 7.664], [-9.57, 2.732, 7.66], [-13.502, 2.685, 7.697], [-5.791, 2.719, 7.712], [-0.006, 4.08, 7.7], [-7.68, 4.12, 7.711], [-3.867, 4.071, 7.727], [-11.468, -0.009, 9.377], [-1.977, 1.374, 9.537], [-9.619, 1.4, 9.582], [-13.37, 1.337, 9.637], [-0.014, 0.045, 9.59], [-5.722, 1.317, 9.614], [-7.748, 5.374, 9.723], [-3.834, 5.352, 9.698], [-11.662, 4.633, 11.528], [-1.096, 4.511, 11.486], [-5.9, 4.682, 11.507], [-12.818, 2.482, 11.629], [-10.172, 2.447, 11.647], [-8.139, 3.973, 11.683], [-2.332, 2.217, 11.714], [-5.287, 2.301, 11.732], [-15.142, 2.37, 11.994], [-14.107, 5.211, 12.341], [-3.537, 4.52, 12.3], [-9.402, 0.156, 12.627], [-1.117, 0.713, 13.658], [-11.582, 0.775, 13.7], [-3.777, 1.907, 13.728], [-6.388, 0.663, 13.665], [-8.874, 2.213, 13.804], [-11.465, 3.531, 13.939], [-6.331, 3.393, 13.878], [-1.252, 3.461, 13.944], [-13.993, 2.258, 14.112], [-14.02, 4.955, 15.077], [-3.778, 4.759, 14.99], [-8.896, 4.921, 15.05], [-5.051, 2.075, 16.27], [-15.325, 2.116, 16.446], [-10.173, 2.134, 16.312], [-2.487, 2.084, 16.275], [-12.715, 2.17, 16.469], [-7.608, 2.115, 16.324], [-1.202, 4.943, 16.351], [-11.46, 4.96, 16.373], [-6.33, 4.891, 16.326], [-3.764, 4.839, 17.573], [-14.03, 4.859, 17.662], [-8.903, 4.852, 17.608], [-3.759, 2.147, 18.854], [-14.035, 2.126, 18.975], [-8.9, 2.132, 18.876], [-1.23, 0.777, 18.952], [-11.45, 0.774, 18.972], [-6.328, 0.764, 18.904], [-1.208, 3.501, 18.848], [-11.456, 3.499, 18.866], [-6.325, 3.49, 18.802], [-3.776, 4.845, 20.162], [-14.021, 4.855, 20.219], [-8.896, 4.838, 20.166], [-5.057, 2.13, 21.398], [-15.319, 2.144, 21.484], [-10.182, 2.115, 21.44], [-2.486, 2.156, 21.466], [-12.733, 2.141, 21.478], [-7.598, 2.132, 21.401], [-1.21, 4.784, 21.433], [-11.461, 4.746, 21.445], [-6.326, 4.755, 21.42]]}}, {"contact_face": "(100)", "contact_strains_percent": [5.2, -0.8], "area_angstrom2": 83.7, "formula": "Nb47Pt19Si110", "electron_barrier_eV": 0.53, "hole_barrier_eV": 0.59, "interface_energy_J_per_m2": 0.39, "k_mesh": [4, 4, 1], "largest_force_eV_per_angstrom": 0.118, "relaxation_settled": true, "thickest_mixed_layer_angstrom": 1.2, "contact_atoms": 66, "contact_atoms_over_3.6_angstrom_from_the_semiconductors": 38, "structure_from_the_learned_potential": {"lattice_angstrom": [[-7.693, 0.0, 0.0], [-3.846, -10.879, 0.0], [-0.358, 0.295, 39.373]], "species": ["Nb", "Nb", "Nb", "Pt", "Nb", "Nb", "Nb", "Pt", "Nb", "Nb", "Pt", "Nb", "Nb", "Nb", "Nb", "Si", "Si", "Si", "Pt", "Si", "Si", "Si", "Pt", "Si", "Si", "Si", "Si", "Si", "Si", "Si", "Si", "Si", "Si", "Si", "Si", "Si", "Si", "Si", "Si", "Si", "Si", "Si", "Si", "Si", "Si", "Si", "Si", "Si", "Si", "Si", "Si", "Si", "Si", "Si", "Si", "Si", "Si", "Si", "Si", "Si", "Si", "Si", "Si", "Si", "Si", "Si", "Si", "Si", "Si", "Si", "Si", "Si", "Si", "Si", "Si", "Si", "Si", "Si", "Si", "Si", "Si", "Si", "Si", "Si", "Si", "Si", "Si", "Si", "Si", "Si", "Si", "Si", "Si", "Si", "Si", "Si", "Si", "Si", "Si", "Si", "Si", "Si", "Si", "Si", "Si", "Si", "Si", "Si", "Si", "Si", "Si", "Si", "Si", "Si", "Si", "Si", "Si", "Si", "Si", "Pt", "Pt", "Si", "Si", "Si", "Si", "Si", "Si", "Si", "Nb", "Si", "Nb", "Nb", "Nb", "Nb", "Nb", "Nb", "Pt", "Nb", "Pt", "Pt", "Nb", "Nb", "Nb", "Pt", "Pt", "Pt", "Nb", "Nb", "Nb", "Nb", "Nb", "Nb", "Nb", "Nb", "Nb", "Pt", "Pt", "Pt", "Nb", "Nb", "Nb", "Nb", "Nb", "Nb", "Nb", "Nb", "Nb", "Pt", "Pt", "Pt", "Nb", "Nb", "Nb", "Nb", "Nb", "Nb"], "cartesian_positions_angstrom": [[-1.913, -2.282, -14.792], [-9.634, -9.427, -14.762], [-5.766, -5.862, -14.71], [-3.81, -0.413, -13.749], [-4.774, -10.353, -13.689], [-8.682, -6.723, -13.611], [-6.742, -8.531, -13.59], [-7.744, -4.054, -13.526], [-4.839, -3.216, -13.537], [-6.633, -1.274, -13.522], [-3.889, -7.716, -13.482], [-2.931, -4.953, -13.464], [-2.01, -2.24, -12.215], [-9.455, -9.596, -12.076], [-5.957, -5.792, -11.976], [-2.54, -7.072, -11.555], [-4.588, -1.39, -11.584], [-7.299, -2.969, -11.466], [-6.47, -10.399, -11.46], [-5.105, -8.223, -11.399], [-7.889, -0.499, -11.37], [-7.777, -7.591, -11.262], [-3.896, -3.896, -10.976], [-3.997, -6.063, -10.058], [-1.698, -3.814, -10.006], [-5.983, -3.925, -9.808], [-7.768, -5.605, -9.773], [-3.99, -0.073, -9.573], [-9.477, -9.324, -9.481], [-5.568, -9.498, -9.434], [-11.316, -10.714, -9.221], [-1.844, -2.769, -7.83], [-3.91, -6.782, -7.769], [-5.753, -2.802, -7.71], [-7.714, -6.689, -7.676], [-3.804, -1.467, -7.712], [-5.853, -8.103, -7.606], [-9.617, -8.029, -7.596], [-7.632, -1.426, -7.566], [-9.601, -9.514, -5.766], [-5.787, -9.536, -5.749], [-5.749, -4.094, -5.759], [-1.921, -4.054, -5.822], [-7.69, -5.394, -5.742], [-3.838, -5.436, -5.812], [-3.85, -0.039, -5.801], [0.008, 0.013, -5.73], [-7.693, -6.8, -3.846], [-3.846, -6.8, -3.846], [-3.846, -1.36, -3.846], [-7.693, -1.36, -3.846], [-5.77, -2.72, -3.846], [-1.923, -2.72, -3.846], [-5.77, -8.159, -3.846], [-9.616, -8.159, -3.846], [-5.77, -4.08, -1.923], [-1.923, -4.08, -1.923], [-5.77, -9.519, -1.923], [-9.616, -9.519, -1.923], [-3.846, 0.0, -1.923], [0.0, 0.0, -1.923], [-3.846, -5.44, -1.923], [-7.693, -5.44, -1.923], [-3.846, -1.36, 0.0], [-7.693, -1.36, 0.0], [-3.846, -6.8, 0.0], [-7.693, -6.8, 0.0], [-5.77, -8.159, 0.0], [-9.616, -8.159, 0.0], [-1.923, -2.72, 0.0], [-5.77, -2.72, 0.0], [-5.77, -9.519, 1.923], [-9.616, -9.519, 1.923], [-1.923, -4.08, 1.923], [-5.77, -4.08, 1.923], [-3.846, -5.44, 1.923], [-7.693, -5.44, 1.923], [0.0, 0.0, 1.923], [-3.846, 0.0, 1.923], [-3.846, -6.8, 3.846], [-7.693, -6.8, 3.846], [-7.693, -1.36, 3.846], [-3.846, -1.36, 3.846], [-1.923, -2.72, 3.846], [-5.77, -2.72, 3.846], [-9.616, -8.159, 3.846], [-5.77, -8.159, 3.846], [-1.922, -4.081, 5.758], [-5.776, -4.074, 5.784], [-9.609, -9.523, 5.772], [-5.784, -9.529, 5.774], [0.002, 0.014, 5.772], [-3.855, -0.011, 5.783], [-7.696, -5.458, 5.8], [-3.853, -5.434, 5.739], [-3.857, -6.868, 7.587], [-1.916, -2.658, 7.633], [-5.767, -2.697, 7.711], [-7.679, -1.34, 7.698], [-7.718, -6.825, 7.747], [-5.785, -8.204, 7.722], [-9.639, -8.21, 7.726], [-3.852, -1.315, 7.756], [-3.829, -5.405, 9.365], [-1.942, -4.055, 9.482], [-5.774, -4.13, 9.574], [-7.718, -5.428, 9.669], [-5.705, -9.546, 9.694], [-7.726, -10.786, 9.698], [-7.695, -0.122, 9.718], [-9.685, -9.51, 9.72], [-3.696, -6.562, 11.35], [-2.371, -2.812, 11.442], [-5.608, -7.984, 11.462], [-7.665, -6.866, 11.534], [-4.057, -1.234, 11.616], [-8.076, -1.513, 11.666], [-5.335, -3.237, 11.698], [-9.624, -8.174, 11.683], [-3.423, -4.489, 12.828], [-6.976, -2.789, 13.387], [-4.112, -10.828, 13.409], [-7.167, -10.088, 13.682], [-5.306, -0.928, 13.667], [-5.119, -8.474, 13.711], [-8.861, -4.555, 13.791], [-2.968, -6.678, 13.801], [-7.174, -6.348, 13.809], [-2.286, -1.752, 13.971], [-5.507, -4.715, 14.053], [-9.85, -9.221, 14.147], [-7.099, -8.286, 15.641], [-3.22, -4.615, 15.702], [-5.233, -10.186, 15.701], [-7.105, -1.024, 15.753], [-5.129, -2.772, 15.725], [-4.196, -7.442, 15.728], [-9.005, -6.497, 15.748], [-4.24, -0.117, 15.782], [-8.14, -3.576, 15.838], [-6.119, -5.551, 16.713], [-2.316, -1.915, 16.876], [-10.002, -9.196, 16.892], [-8.045, -7.403, 18.205], [-4.219, -3.751, 18.208], [-0.377, -0.134, 18.238], [-5.208, -8.261, 18.2], [-8.993, -4.664, 18.214], [-5.195, -1.024, 18.259], [-3.274, -6.456, 18.188], [-7.033, -2.89, 18.266], [-7.088, -10.107, 18.231], [-9.993, -9.179, 19.451], [-6.13, -5.576, 19.395], [-2.304, -1.957, 19.449], [-4.2, -7.372, 20.744], [-8.066, -3.754, 20.771], [-4.218, -0.125, 20.735], [-3.253, -4.671, 20.747], [-7.092, -1.036, 20.752], [-7.078, -8.261, 20.734], [-9.028, -6.464, 20.738], [-5.195, -2.881, 20.783], [-5.187, -10.103, 20.751], [-10.008, -9.183, 22.031], [-6.14, -5.558, 22.029], [-2.289, -1.947, 22.027], [-8.077, -7.382, 23.259], [-4.204, -3.755, 23.334], [-0.357, -0.15, 23.273], [-5.209, -8.242, 23.272], [-9.028, -4.656, 23.292], [-5.199, -1.019, 23.26], [-3.276, -6.452, 23.328], [-7.086, -2.859, 23.322], [-7.09, -10.088, 23.218]]}, "structure_relaxed_in_r2scan": {"lattice_angstrom": [[-7.693, 0.0, 0.0], [-3.846, -10.879, 0.0], [-0.397, 0.279, 39.426]], "species": ["Nb", "Nb", "Nb", "Pt", "Nb", "Nb", "Nb", "Pt", "Nb", "Nb", "Pt", "Nb", "Nb", "Nb", "Nb", "Si", "Si", "Si", "Pt", "Si", "Si", "Si", "Pt", "Si", "Si", "Si", "Si", "Si", "Si", "Si", "Si", "Si", "Si", "Si", "Si", "Si", "Si", "Si", "Si", "Si", "Si", "Si", "Si", "Si", "Si", "Si", "Si", "Si", "Si", "Si", "Si", "Si", "Si", "Si", "Si", "Si", "Si", "Si", "Si", "Si", "Si", "Si", "Si", "Si", "Si", "Si", "Si", "Si", "Si", "Si", "Si", "Si", "Si", "Si", "Si", "Si", "Si", "Si", "Si", "Si", "Si", "Si", "Si", "Si", "Si", "Si", "Si", "Si", "Si", "Si", "Si", "Si", "Si", "Si", "Si", "Si", "Si", "Si", "Si", "Si", "Si", "Si", "Si", "Si", "Si", "Si", "Si", "Si", "Si", "Si", "Si", "Si", "Si", "Si", "Si", "Si", "Si", "Si", "Si", "Pt", "Pt", "Si", "Si", "Si", "Si", "Si", "Si", "Si", "Nb", "Si", "Nb", "Nb", "Nb", "Nb", "Nb", "Nb", "Pt", "Nb", "Pt", "Pt", "Nb", "Nb", "Nb", "Pt", "Pt", "Pt", "Nb", "Nb", "Nb", "Nb", "Nb", "Nb", "Nb", "Nb", "Nb", "Pt", "Pt", "Pt", "Nb", "Nb", "Nb", "Nb", "Nb", "Nb", "Nb", "Nb", "Nb", "Pt", "Pt", "Pt", "Nb", "Nb", "Nb", "Nb", "Nb", "Nb"], "cartesian_positions_angstrom": [[-1.881, -2.225, -14.807], [-9.61, -9.432, -14.75], [-5.721, -5.838, -14.725], [-3.788, -0.413, -13.753], [-4.759, -10.334, -13.646], [-8.655, -6.714, -13.653], [-6.744, -8.551, -13.559], [-7.771, -4.053, -13.584], [-4.844, -3.232, -13.609], [-6.619, -1.282, -13.515], [-3.898, -7.73, -13.465], [-2.894, -4.926, -13.542], [-2.008, -2.263, -12.235], [-9.396, -9.576, -12.094], [-5.964, -5.769, -12.013], [-2.554, -7.045, -11.587], [-4.616, -1.442, -11.578], [-7.273, -2.978, -11.486], [-6.427, -10.469, -11.381], [-5.121, -8.189, -11.388], [-7.888, -0.508, -11.373], [-7.802, -7.529, -11.314], [-3.874, -3.889, -11.038], [-3.977, -6.037, -10.066], [-1.712, -3.828, -9.979], [-5.965, -3.906, -9.827], [-7.766, -5.586, -9.743], [-4.091, -0.154, -9.632], [-9.469, -9.325, -9.496], [-5.494, -9.466, -9.45], [-11.282, -10.729, -9.224], [-1.856, -2.771, -7.823], [-3.915, -6.773, -7.776], [-5.759, -2.816, -7.698], [-7.712, -6.694, -7.664], [-3.822, -1.466, -7.716], [-5.854, -8.114, -7.611], [-9.62, -8.034, -7.606], [-7.639, -1.436, -7.563], [-9.606, -9.516, -5.771], [-5.793, -9.539, -5.752], [-5.756, -4.1, -5.749], [-1.928, -4.054, -5.817], [-7.698, -5.396, -5.733], [-3.841, -5.44, -5.809], [-3.855, -0.043, -5.805], [0.006, 0.014, -5.734], [-7.693, -6.8, -3.846], [-3.846, -6.8, -3.846], [-3.846, -1.36, -3.846], [-7.693, -1.36, -3.846], [-5.77, -2.72, -3.846], [-1.923, -2.72, -3.846], [-5.77, -8.159, -3.846], [-9.616, -8.159, -3.846], [-5.77, -4.08, -1.923], [-1.923, -4.08, -1.923], [-5.77, -9.519, -1.923], [-9.616, -9.519, -1.923], [-3.846, 0.0, -1.923], [0.0, 0.0, -1.923], [-3.846, -5.44, -1.923], [-7.693, -5.44, -1.923], [-3.846, -1.36, 0.0], [-7.693, -1.36, 0.0], [-3.846, -6.8, 0.0], [-7.693, -6.8, 0.0], [-5.77, -8.159, 0.0], [-9.616, -8.159, 0.0], [-1.923, -2.72, 0.0], [-5.77, -2.72, 0.0], [-5.77, -9.519, 1.923], [-9.616, -9.519, 1.923], [-1.923, -4.08, 1.923], [-5.77, -4.08, 1.923], [-3.846, -5.44, 1.923], [-7.693, -5.44, 1.923], [0.0, 0.0, 1.923], [-3.846, 0.0, 1.923], [-3.846, -6.8, 3.846], [-7.693, -6.8, 3.846], [-7.693, -1.36, 3.846], [-3.846, -1.36, 3.846], [-1.923, -2.72, 3.846], [-5.77, -2.72, 3.846], [-9.616, -8.159, 3.846], [-5.77, -8.159, 3.846], [-1.919, -4.086, 5.759], [-5.773, -4.075, 5.784], [-9.601, -9.521, 5.772], [-5.78, -9.522, 5.775], [0.009, 0.02, 5.772], [-3.847, -0.012, 5.787], [-7.692, -5.463, 5.801], [-3.851, -5.434, 5.73], [-3.847, -6.86, 7.578], [-1.901, -2.661, 7.633], [-5.758, -2.698, 7.707], [-7.667, -1.344, 7.692], [-7.714, -6.828, 7.751], [-5.775, -8.2, 7.725], [-9.635, -8.216, 7.729], [-3.84, -1.323, 7.758], [-3.807, -5.391, 9.351], [-1.903, -4.035, 9.495], [-5.749, -4.11, 9.577], [-7.684, -5.428, 9.667], [-5.701, -9.564, 9.677], [-7.716, -10.803, 9.703], [-7.703, -0.151, 9.724], [-9.684, -9.538, 9.71], [-3.679, -6.582, 11.305], [-2.426, -2.888, 11.483], [-5.571, -8.026, 11.444], [-7.628, -6.893, 11.504], [-4.032, -1.213, 11.666], [-8.096, -1.471, 11.725], [-5.31, -3.253, 11.721], [-9.626, -8.164, 11.634], [-3.444, -4.58, 12.823], [-7.028, -2.826, 13.402], [-4.055, -10.714, 13.42], [-7.208, -10.119, 13.704], [-5.332, -0.891, 13.64], [-5.07, -8.402, 13.741], [-8.859, -4.543, 13.766], [-3.113, -6.769, 13.799], [-7.183, -6.366, 13.777], [-2.189, -1.63, 13.794], [-5.542, -4.717, 14.037], [-9.761, -9.183, 14.114], [-7.126, -8.263, 15.601], [-3.225, -4.6, 15.673], [-5.276, -10.173, 15.659], [-7.122, -1.008, 15.728], [-5.158, -2.763, 15.702], [-4.168, -7.462, 15.884], [-9.034, -6.481, 15.673], [-4.288, -0.131, 15.814], [-8.159, -3.553, 15.854], [-6.181, -5.564, 16.753], [-2.352, -1.934, 16.924], [-9.976, -9.204, 16.928], [-8.09, -7.374, 18.203], [-4.222, -3.733, 18.209], [-0.369, -0.115, 18.241], [-5.216, -8.244, 18.266], [-8.998, -4.647, 18.233], [-5.198, -1.029, 18.283], [-3.286, -6.434, 18.245], [-7.054, -2.85, 18.262], [-7.094, -10.083, 18.196], [-9.99, -9.167, 19.51], [-6.151, -5.558, 19.431], [-2.297, -1.932, 19.486], [-4.206, -7.346, 20.814], [-8.043, -3.752, 20.794], [-4.203, -0.107, 20.774], [-3.238, -4.64, 20.76], [-7.089, -1.017, 20.788], [-7.075, -8.25, 20.741], [-9.042, -6.472, 20.759], [-5.208, -2.872, 20.78], [-5.178, -10.089, 20.76], [-9.994, -9.17, 22.06], [-6.113, -5.538, 22.062], [-2.27, -1.94, 22.047], [-8.036, -7.38, 23.28], [-4.184, -3.736, 23.318], [-0.384, -0.111, 23.31], [-5.224, -8.26, 23.32], [-9.034, -4.659, 23.302], [-5.21, -0.995, 23.299], [-3.261, -6.46, 23.404], [-7.102, -2.858, 23.371], [-7.089, -10.085, 23.283]]}}], "notes_on_the_results": {"notes": ["in 1 of its 3 cells the two crystals have mixed, so the interface isn't abrupt: the barrier there is that of the mixed layer found, and not of the contact's own crystal and face, and the interface energy includes the heat of that reaction, as far as this thin cell and short search let it go", "the search could add or remove atoms at the chemical potentials given, as if from a reservoir, and the interface energy includes what that gained; had the two crystals been their only source, with pure elements left over, the same cells would give 0.45 J/m², or less if those elements reacted in turn"]}, "run_times": ["structure search with the learned potential PET-MAD, 4 runs (80 to 176 atoms): 427 to 1,129 s each on 16 vCPUs (AMD EPYC).", "r²SCAN relaxation in our DFT code, 3 runs (123 to 176 atoms): 212 to 301 s each on 16 vCPUs (AMD EPYC, Intel Xeon).", "r²SCAN single point in our DFT code (123 atoms): 385 s on 16 vCPUs (AMD EPYC).", "r²SCAN single point in our DFT code, 2 runs (169 to 176 atoms): 137 to 260 s each on 16 vCPUs (AMD EPYC)."]}